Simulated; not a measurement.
{"formula": "U2O2Cl5", "space_group": "Cmmm", "property": "effective masses", "method": {"name": "r²SCAN+U without spin–orbit coupling or phonons, as the bare bands' conductivity masses, averaged over each edge's carriers at 300 K", "program": "The DFT code and BoltzTraP2 26.3.1"}, "notes": ["A carrier's mass is the harmonic mean over directions.", "The distance to the next band is the least at one k-point, among the states within 0.1 eV of the edge.", "The masses are averaged over magnetic domains.", "The moments are held in their order, which a real crystal may have lost at 300 K. Another order, even of nearly the same energy, can halve or double a heavy mass.", "Values are capped at 50 mₑ. A heavier mass is only rough, and the interpolation's noise can make it far too light.", "These masses can depend strongly on the U, and with the same U two codes differed by a quarter in one of our tests. Real carriers in such a crystal may hop as small polarons, which are left out.", "In reality an actinide's 5f bands are much changed by spin–orbit coupling and by correlation, which are left out, so the figures for any edge that is made of them are only a rough guide.", "The remaining notes are on the crystal's structure and ground state.", "A real form can lie above another if it is made at high pressure or temperature. DFT can also misrank two forms, as r²SCAN puts rutile above anatase, and hcp Co above bcc.", "The ground state's moments on uranium are the spins alone, without the orbital moments that spin–orbit coupling brings. The real moments on uranium, and their order, may be quite different, or they may vanish.", "In our tests on UO₂, CeO₂ and CeF₃, the gap in r²SCAN+U was about 1 to 3 eV too narrow (against the measured gaps in Chen and Kaltsoyannis, J. Phys. Chem. C 126, 11426, 2022; Lukens et al., Chemical Science, 2023; and Itoh et al., Journal of Luminescence, 2009).", "r²SCAN+U can choose the wrong magnetic order, or give one to a crystal that really has none."], "caution": "Some of these results are doubtful; see the notes after them.", "structure": {"cell": {"a": 8.469, "b": 13.901, "c": 4.114}, "sites": [["U", "4i", 0, 0.1991, 0], ["O", "4j", 0, 0.1993, 0.5], ["Cl", "2a", 0, 0, 0], ["Cl", "8p", 0.1892, 0.3602, 0]], "relaxed_in": "r²SCAN+U (U = 1 eV on uranium)", "starting_structure": "a calculated one from the Materials Project"}, "values": {"electron_mass_mₑ": 3.1, "electron_masses_by_direction_mₑ": {"along b": 1.5, "along a": 3.7, "along c": "over 50"}, "electron_density_of_states_mass_mₑ": 7.6, "effective_density_of_conduction_states_at_300_K_per_cm3": 5.2e+20, "distance_to_the_next_conduction_band_of_its_spin_eV": 0.94, "hole_mass_mₑ": 4.2, "hole_masses_by_direction_mₑ": {"along b": 1.9, "along a": 4.9, "along c": "over 50"}, "hole_density_of_states_mass_mₑ": 8.7, "effective_density_of_valence_states_at_300_K_per_cm3": 6.5e+20, "distance_to_the_next_valence_band_of_its_spin_eV": 0.81}, "ground_state": {"method": "r²SCAN+U", "program": "dft", "energy_above_hull_meV_per_atom": 28, "magnetic_order": "antiferromagnetic"}, "notes_on_the_results": {"notes": ["Electrons: 1.47 mₑ along b, 3.66 along a and 4300 along c, with a harmonic mean of 3.14. Their density-of-states mass, with all bands and valleys, is 7.58 mₑ. At the edge's own wavevector, the next band of its spin lies 1.05 eV higher. Among the states within 0.1 eV of the edge, that vertical distance falls to about 0.94 eV.", "Holes: 1.95 mₑ along b, 4.90 along a and 400 along c, with a harmonic mean of 4.17. Their density-of-states mass, with all bands and valleys, is 8.74 mₑ. At the edge's own wavevector, the next band of its spin lies 0.94 eV lower. Among the states within 0.1 eV of the edge, that vertical distance falls to about 0.81 eV.", "The gap of these bands, 0.16 eV, is well under HSE06's, 1.34, so their edges may be other states than the real ones, or have other shapes.", "The magnetic cell is twice as large as the crystal's primitive cell. That folds the bands, so the next band can be the same one, brought from another wavevector.", "The remaining notes are on the crystal's structure and ground state.", "The crystal lies 28 meV per atom above another structure of this formula, one from our own calculations in space group C2/m.", "An order of the f orbitals shifts atoms by up to 0.04 Å, which is averaged out in the structure that is given."], "on_the_method": {"known_error": "We have no test on magnets or on bands as narrow as its electrons' and holes', whose masses depend strongly on the functional and the U, and whose real carriers often hop as small polarons."}}, "run_times": {"this_property": ["r²SCAN+U single point with band energies, 6 runs (18 atoms, 192 k-points, spin-polarised): from 1.7 min (bands at 1 k-point) to 5.8 min (bands at 265 k-points) on 16 vCPUs (AMD EPYC), summing to 21 min.", "BoltzTraP2, band interpolation and Boltzmann transport (18 atoms, 4 bands, 509 irreducible k-points): 4 s on 4 vCPUs (AMD EPYC).", "Together these used 5.6 vCPU-hours."]}}